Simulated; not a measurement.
{"film": "amorphous Zn₂SiO₄", "guest": "Au", "method": "Plane-wave PAW DFT in our DFT code, at Γ, in fixed periodic cells with one added atom of the guest. Many starts were proposed by a learned potential, and r²SCAN found every structure here, with a cutoff of 330 eV, coarse grids and a held total spin. Energies are single points at those structures, with a free spin and the program's search for lower electronic states, in r²SCAN, r²SCAN+rVV10 and PBEsol at 570 eV, and in HSE06 and DD-PBE0 at 510 eV. (The cutoffs are smooth, and the program's warnings quote their upper ends, 10% higher.) Another method may prefer another site, spin or path than r²SCAN's. DD-PBE0 is PBE0 with 1/ε∞ of exact exchange, here 0.32. A full shell with a wide gap was tested for a magnetic state only in r²SCAN. There is no spin–orbit coupling, and no thermal or zero-point term. A cell's highest filled and lowest empty Kohn–Sham levels are given where they lie at the guest, shifted for its images, which can put them outside the gap.", "cells": "The film is modelled by 5 periodic cells, with no surface, which were chosen from 8 for a low energy and a wide gap. They were quenched from the melt, with springs to keep hot anions from pairing: 5 by the learned potential NEP89, under 1 GPa, at a median of about 8 K/ps. The learned potential PET-MAD-S 1.6 then annealed each briefly and kept whichever of 320 or more local disturbances lowered it, and r²SCAN+rVV10 relaxed it to zero stress. This record uses 2 of them.", "check_against_measurements": "We found no measured energy of solution or charge level to check these against. Ten ions' bonds in silica, two silicate glasses and As₂Se₃ were a mean of 3.7% from those in X-ray absorption, and mostly too long, which missed our mark of 3%. The measured ions have compensating charges nearby, which these lack, and six are in a glass of another composition.", "known_errors": "Cells scatter by a median 0.14 eV, and in 10 trials another seed's first search moved the stablest energy by a mean of 0.15 eV (each about 6% of a typical one), and at worst by 0.65 eV. In cells four times as large, 9 energies at charge +1 moved by a mean of 0.02 eV (about 1%), 16 at +2 by 0.10 eV (2%), and 10 at higher charges by 0.25 eV (5%), and at worst by 0.53 eV. About a tenth of charged sites have a potential that is centred away from the guest, and can be further off. VASP's r²SCAN, at the same structures, differed from 21 energies of solution by a mean of 0.04 eV (1.5%). A search twice as hard found a site over 0.1 eV lower for 16 of 81 charges, and ended that much higher for 3. Real films have rarer and deeper sites, and other defects, than a few small cells do, and their density may differ.", "film_alone": {"atoms_in_a_cell": {"O": 64, "Si": 16, "Zn": 32}, "density_g_per_cm3": 4.56, "r²SCAN_permittivity_at_Γ_as_a_median_of_three_cells": {"static": 9.92, "optical": 3.15}, "gap_at_Γ_eV": {"r²SCAN": 2.85, "r²SCAN+rVV10": 2.79, "PBEsol": 2.27, "HSE06": 4.15, "DD-PBE0": 5.62}}, "definitions": "An energy of solution is that of moving one atom from its own crystal (fcc Au, relaxed in each semilocal method on a dense mesh), or from the vacuum, to the lowest site found in a cell. Any electrons go to or from the middle of that method's gap. A real contact sets another Fermi level, and each eV higher adds the charge × 1 eV, so a negative energy needn't mean that the metal dissolves. A charge is the whole cell's, and needn't be the guest's oxidation state. Its images are corrected by Kumagai and Oba's scheme. Charges from −1 to +3 were tried. A learned potential relaxed over 100 starts in a cell, in its voids and its bonds, and at each charge r²SCAN relaxed the lowest few and some others. In cell 1 r²SCAN also started from low sites found there for Mo, Ru and Ni. In cell 2 r²SCAN also started from low sites found there for Pt, W and Ir. The guest replaces no atom, so a slow reaction with the film could end lower. A charge has values only if r²SCAN leaves no loose electron, hole or spin in the film in at least half of the cells, though the film's own bonds may take up or give a pair of electrons. A level under 0 or over the gap lies in a band. Two of the film's atoms count as bonded up to 0.33 Å over their covalent radii's sum, unless both are Si, Ge, B or P and they share two or more N, O or C neighbours. A bond is listed as broken or made only if their distance also changes by over 0.5 Å, and a metal's contacts with metals, Si or Ge aren't listed.", "references'_moments_μB": {"the_free_atom": 1.0}, "methods_agree_on": {"the_stablest_charge": true, "the_sign_from_its_crystal": true, "the_sign_from_the_free_atom": true}, "doubts": ["Some of these results are doubtful; see the notes after them."], "notes_on_the_results": {"doubts": ["At charge 0 in cell 2, in r²SCAN, r²SCAN+rVV10, PBEsol, HSE06 and DD-PBE0, an electron lies in the film, away from the guest.", "At charge 0 in cell 2, the program questions the state or energy in HSE06 and DD-PBE0 (gap_may_close).", "At charge +2 in cell 1, in r²SCAN, r²SCAN+rVV10, PBEsol, HSE06 and DD-PBE0, a hole lies in the film, or in a new bond between its anions.", "At charge +2 in cell 1, the program questions the state or energy in r²SCAN, r²SCAN+rVV10 and PBEsol (unconfirmed_state).", "At charge +2, the cells' sites rank quite differently in HSE06 and DD-PBE0 than in r²SCAN, so the mean there is probably too high, and its levels unsure."]}, "run_times": ["the guest's starting places, by geometry alone, 2 runs: 9 to 10 s each on 4 vCPUs (AMD EPYC 9755).", "relaxations with a learned potential, and not DFT, 20 runs (113 atoms): 5 to 18 s each on one shared H100.", "relaxations at each charge, in r²SCAN at the searches' cutoff, in our DFT code, 2 runs (113 atoms): 97 to 120 s each on one H100.", "relaxations at each charge, in r²SCAN at the searches' cutoff, in our DFT code, 11 runs (113 atoms): 159 to 962 s each on 4 vCPUs (AMD EPYC 9755).", "relaxations of the film with the guest taken out, in r²SCAN at the searches' cutoff, in our DFT code, 5 runs (112 atoms): 202 to 595 s each on 4 vCPUs (AMD EPYC 9755).", "single points in r²SCAN, with the search for lower states, in our DFT code, 5 runs (112 atoms): 64 to 199 s each on 8 vCPUs (AMD EPYC 9755).", "single points in r²SCAN, then r²SCAN+rVV10, then PBEsol, with the search for lower states, in our DFT code, 12 runs (112 to 113 atoms): 65 to 781 s each on 8 vCPUs (AMD EPYC, AMD EPYC 9755).", "single points in HSE06, then DD-PBE0, with the search for lower states, in our DFT code, 2 runs (112 atoms): 13 to 15 s each on one H200.", "single points in HSE06, then DD-PBE0, with the search for lower states, in our DFT code, 10 runs (113 atoms): 16 to 69 s each on one H100.", "the free atom in r²SCAN, in our DFT code (1 atoms): 26 s on 8 vCPUs (AMD EPYC).", "the free atom in r²SCAN+rVV10, in our DFT code (1 atoms): 33 s on 8 vCPUs (AMD EPYC).", "the free atom in PBEsol, in our DFT code (1 atoms): 16 s on 8 vCPUs (AMD EPYC).", "the free atom in HSE06, in our DFT code (1 atoms): 22 s on 8 vCPUs (AMD EPYC).", "the free atom in DD-PBE0, in our DFT code (1 atoms): 28 s on 8 vCPUs (AMD EPYC 9755).", "the guest's own crystal, relaxed in r²SCAN, in our DFT code (1 atoms): 10 s on 8 vCPUs (AMD EPYC).", "the guest's own crystal, relaxed in r²SCAN+rVV10, in our DFT code (1 atoms): 11 s on 8 vCPUs (AMD EPYC).", "the guest's own crystal, relaxed in PBEsol, in our DFT code (1 atoms): 8 s on 8 vCPUs (AMD EPYC)."]}